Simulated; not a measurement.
{"material": "amorphous Sn₇₃Al₁₅Ga₁₂ oxide", "family": "amorphous oxide semiconductors", "design": {"base": "Sn", "second": "Ga", "second_percent": 12, "third": "Al", "third_percent": 15, "fourth": null, "fourth_percent": 0}, "nominal_atomic_percent": {"Al": 5.24, "Ga": 4.19, "O": 65.1, "Sn": 25.48}, "method": "One cell of this glass, which learned potentials quenched from the melt and DFT then relaxed. One cell's values scatter about the glass's. Springs kept the hot anions from pairing. So fast a quench leaves more disorder than a real glass has, and the composition may really crystallise or unmix. VASP then calculated the cells in r²SCAN+rVV10 at one k-point, without spin. A cell counts as relaxed if no force is over 0.15 eV/Å. A learned potential proposes how the ions follow a strain or a field, and directions in which it slides are pinned. That can leave one cell's modulus a fifth too high. The moduli are Voigt's averages, an upper bound. Neighbours are counted within 1.32 times the cation's usual distance to its three nearest anions, and their means are over the cations. The mean bond length averages each kind of bond's median. The formation energy is from the elements' crystals and molecules, whose runs had their own cutoff and k-meshes, with no correction. The electrons' responses are plain r²SCAN's. ε∞ is from our DFT code, by perturbation theory on a 3×3×3 mesh, with the cells as VASP had relaxed them. The ions' part of κ is VASP's, with Born charges from a finite field at one k-point. The spectrum is VASP's, of independent electrons on a 3×3×3 mesh, with the empty bands raised by HSE06's shift. Tauc's line is fitted where α is 30,000 to 200,000 per cm, and no gap is given where it ends well below the cells' lowest transitions. The index is at 633 nm, from our DFT code's ε∞, with that spectrum's dispersion.", "check_against_measurements": {"summary": "Against measurements on dense films and bulk glasses of oxides and oxynitrides, this method's mean error, and its root-mean-square error in a change, were: density 1% low and 5% (45 cases); Young's modulus 18% low and 21% (29 cases); index 1% high and 3% (34 cases); dielectric constant κ 3% low and 37% (76 cases); Tauc gap 13% low and 23% (31 cases, and 1 with no value). Over amorphous materials of all sorts, they were 1% high and 2% for 50 bond lengths, and 1% high and 13% for 53 coordination numbers. No formation energy or thermal conductivity was compared. Those cases had ε∞ from VASP's finite field at one k-point, so the index and κ with our DFT code's ε∞ haven't been compared with measurements.", "properties": {"density": {"bar": "met", "least_change_taken_as_resolved": "12%"}, "Young's modulus": {"bar": "missed, with an error in a change of 21% (23% among films), against a bar of 11% and 64% for predicting no change", "least_change_taken_as_resolved": "26%"}, "refractive index": {"bar": "missed, with an error in a change of 4.1% among films, against a bar of 3.5% and 19% for predicting no change", "least_change_taken_as_resolved": "7%"}, "dielectric constant κ": {"bar": "missed, with an error in a change of 37% (45% among films), against a bar of 15% and 90% for predicting no change", "least_change_taken_as_resolved": "57%"}, "mean bond length": {"bar": "missed, with an error in a change of 2.7% among films, against a bar of 2% and 22% for predicting no change", "least_change_taken_as_resolved": "4%"}, "mean coordination number": {"bar": "missed, with an error in a change of 13% (15% among films), against a bar of 10% and 69% for predicting no change", "least_change_taken_as_resolved": "17%"}}}, "atoms_in_the_cell": {"Al": 5, "Ga": 5, "O": 67, "Sn": 26}, "density_g_per_cm3": 6.114, "youngs_modulus_gpa": 137.43, "mean_coordination": 5.556, "mean_bond_length_angstrom": 2.015, "formation_energy_ev_per_atom": -1.947, "static_dielectric_constant": 15.002, "refractive_index": 2.062, "bulk_modulus_gpa": 129.25, "shear_modulus_gpa": 51.947, "electronic_dielectric_constant": 4.064, "hse06_gap_between_levels_at_gamma_ev": 2.289, "failures": [], "structure_from_the_learned_potential": {"cubic_cell_side_angstrom": 10.816, "positions_angstrom": {"Al": [[6.608, 4.988, 3.582], [0.828, 3.344, 3.675], [8.742, 6.951, 3.436], [3.508, 8.589, 5.444], [1.686, 0.447, 4.438]], "Ga": [[8.379, 1.312, 10.674], [6.365, 5.454, 0.383], [2.595, 1.475, 1.594], [9.434, 9.63, 9.141], [8.722, 3.613, 2.314]], "O": [[2.156, 7.464, 4.664], [6.656, 6.798, 3.53], [4.33, 6.846, 5.713], [5.002, 4.124, 3.379], [4.217, 5.447, 8.349], [4.915, 2.391, 9.313], [8.583, 0.259, 4.245], [3.977, 4.216, 5.957], [2.22, 2.627, 8.484], [5.433, 1.327, 3.776], [4.661, 4.762, 0.215], [8.069, 2.315, 6.567], [2.166, 8.488, 2.106], [10.584, 3.872, 2.288], [2.648, 3.078, 0.421], [1.61, 4.997, 3.977], [5.825, 7.217, 0.696], [0.64, 1.593, 3.248], [3.111, 10.803, 9.165], [6.753, 9.705, 2.754], [10.469, 3.961, 8.284], [5.516, 2.023, 6.142], [10.668, 7.573, 6.59], [1.658, 0.297, 0.505], [6.594, 10.1, 5.723], [6.317, 0.434, 8.406], [7.603, 5.902, 9.931], [7.811, 2.954, 3.922], [2.894, 0.306, 3.114], [6.637, 7.375, 7.019], [4.586, 9.049, 4.086], [10.586, 3.312, 5.239], [1.815, 5.258, 1.367], [8.359, 8.592, 10.271], [3.659, 6.379, 2.532], [9.454, 0.551, 9.462], [8.711, 5.218, 3.773], [7.17, 4.602, 1.816], [2.153, 9.817, 5.522], [2.24, 1.999, 5.354], [0.06, 2.266, 10.549], [1.74, 5.105, 9.662], [10.001, 9.997, 1.348], [10.544, 7.338, 3.592], [6.676, 4.817, 5.381], [4.319, 9.182, 6.943], [8.4, 9.202, 7.663], [2.225, 7.514, 7.629], [9.889, 6.852, 8.877], [9.667, 4.841, 10.797], [6.88, 0.088, 0.187], [8.879, 5.391, 6.929], [0.487, 9.545, 9.458], [1.421, 4.947, 6.767], [7.751, 2.732, 9.627], [8.463, 7.992, 4.918], [5.249, 9.118, 9.368], [0.448, 1.005, 7.456], [0.23, 7.306, 0.797], [4.424, 1.157, 1.107], [2.659, 8.095, 10.405], [8.366, 7.471, 1.758], [6.718, 4.356, 8.009], [0.216, 10.219, 4.067], [4.796, 9.473, 1.06], [2.739, 2.925, 2.98], [8.734, 1.844, 1.595]], "Sn": [[6.986, 8.936, 0.894], [0.882, 2.879, 6.962], [0.666, 4.01, 0.29], [7.11, 1.258, 5.0], [4.787, 10.616, 2.699], [6.536, 8.548, 4.424], [3.889, 7.714, 1.094], [8.707, 7.369, 6.897], [9.821, 0.506, 2.776], [8.646, 4.012, 5.477], [8.654, 4.43, 8.929], [0.926, 9.218, 0.642], [3.259, 8.867, 8.648], [3.62, 4.406, 1.906], [6.267, 9.403, 7.607], [0.502, 8.6, 5.075], [9.259, 6.847, 0.05], [3.499, 3.903, 9.397], [0.845, 6.179, 8.226], [5.527, 5.564, 6.854], [4.972, 0.407, 10.084], [2.716, 5.683, 5.493], [0.994, 0.914, 9.379], [6.461, 2.376, 7.95], [1.37, 6.668, 2.674], [4.138, 2.662, 4.71]]}}, "structure_relaxed_by_dft": {"cubic_cell_side_angstrom": 10.803, "positions_angstrom": {"Al": [[6.609, 4.979, 3.581], [0.85, 3.332, 3.671], [8.73, 6.94, 3.429], [3.512, 8.585, 5.445], [1.7, 0.45, 4.44]], "Ga": [[8.36, 1.321, 10.665], [6.364, 5.445, 0.369], [2.547, 1.469, 1.604], [9.429, 9.624, 9.121], [8.721, 3.621, 2.319]], "O": [[2.141, 7.459, 4.665], [6.673, 6.791, 3.531], [4.31, 6.84, 5.711], [5.018, 4.103, 3.369], [4.157, 5.451, 8.31], [4.882, 2.398, 9.293], [8.567, 0.264, 4.222], [3.944, 4.21, 5.949], [2.193, 2.629, 8.469], [5.427, 1.323, 3.772], [4.648, 4.77, 0.197], [8.043, 2.303, 6.561], [2.156, 8.46, 2.089], [10.589, 3.895, 2.295], [2.647, 3.085, 0.42], [1.614, 4.987, 3.998], [5.819, 7.21, 0.687], [0.674, 1.592, 3.165], [3.146, 0.012, 9.163], [6.745, 9.686, 2.74], [10.317, 3.668, 8.244], [5.484, 2.02, 6.139], [10.667, 7.629, 6.615], [1.672, 0.248, 0.497], [6.604, 10.105, 5.71], [6.32, 0.44, 8.409], [7.593, 5.894, 9.887], [7.789, 2.962, 3.924], [2.897, 0.299, 3.12], [6.635, 7.367, 7.001], [4.583, 9.037, 4.078], [10.571, 3.274, 5.208], [1.833, 5.271, 1.365], [8.345, 8.577, 10.242], [3.682, 6.368, 2.543], [9.469, 0.562, 9.466], [8.719, 5.209, 3.784], [7.17, 4.607, 1.815], [2.163, 9.813, 5.511], [2.213, 2.017, 5.329], [0.097, 2.234, 10.631], [1.679, 5.095, 9.623], [9.968, 9.961, 1.358], [10.531, 7.339, 3.592], [6.674, 4.819, 5.379], [4.352, 9.2, 6.924], [8.4, 9.194, 7.641], [2.28, 7.586, 7.571], [9.893, 6.837, 8.865], [9.642, 4.811, 10.769], [6.873, 0.095, 0.203], [8.906, 5.38, 6.936], [0.489, 9.489, 9.437], [1.322, 4.996, 6.806], [7.688, 2.731, 9.64], [8.468, 7.985, 4.914], [5.29, 9.096, 9.364], [0.498, 0.925, 7.437], [0.222, 7.272, 0.781], [4.408, 1.174, 1.12], [2.677, 8.03, 10.344], [8.358, 7.444, 1.747], [6.685, 4.353, 7.991], [0.214, 10.242, 4.078], [4.764, 9.461, 1.052], [2.742, 2.939, 2.981], [8.722, 1.852, 1.602]], "Sn": [[6.977, 8.922, 0.878], [0.839, 2.836, 6.953], [0.66, 4.016, 0.306], [7.1, 1.263, 4.99], [4.783, 10.607, 2.688], [6.529, 8.543, 4.418], [3.879, 7.69, 1.083], [8.703, 7.354, 6.881], [9.813, 0.514, 2.76], [8.644, 4.0, 5.489], [8.631, 4.392, 8.907], [0.9, 9.184, 0.637], [3.319, 8.898, 8.643], [3.634, 4.403, 1.901], [6.292, 9.402, 7.597], [0.501, 8.614, 5.068], [9.238, 6.823, 0.038], [3.471, 3.903, 9.38], [0.916, 6.326, 8.248], [5.508, 5.564, 6.837], [4.976, 0.438, 10.093], [2.673, 5.686, 5.547], [0.973, 0.92, 9.382], [6.428, 2.373, 7.937], [1.381, 6.651, 2.701], [4.132, 2.665, 4.696]]}}, "run_times": ["r²SCAN response to a field in our DFT code, 4 runs (98 to 103 atoms): 26 to 32 s each on one H100."]}